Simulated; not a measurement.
{"formula": "K2Cu4Am4S9", "space_group": "C2/m", "property": "Bader charges", "method": {"name": "r²SCAN, with Bader's analysis of the density", "program": "our DFT code", "known_error": "In our tests on over 100 crystals, our DFT code's and VASP's mean charges of an element differed by 0.01 e in the median, and by about 0.3 e at most, in perchlorates, where our DFT code's match a calculation with all the electrons."}, "notes": ["Sites are numbered by element in the order of the structure's list, and are given only where an element's atoms differ by 0.05 e or more.", "A Bader charge is not an oxidation state: in a salt it's usually smaller, and in an alloy it also counts how the atoms share the space.", "Our own script averages the atoms' charges, and gives any maximum of the density on a bond between two like atoms of a non-metal or metalloid to those atoms.", "Electrons between the atoms, as in an electride, count as an atom's unless the density has a maximum there.", "The values leave out spin–orbit coupling.", "The remaining notes are on the crystal's structure and ground state.", "Nearly all the compounds of Am from which the hull is built are copies of like elements' compounds, so a missing competing phase is likelier than usual.", "A partly filled 5f shell has several states in r²SCAN, and a calculation can end in one that is up to 0.1 eV per atom above the lowest, with another gap and another ranking of the magnetic orders. In our tests against measurement, r²SCAN bound trivalent americium too weakly, by about 0.8 eV for each Am atom, and tetravalent by 0.4. So it can make americium divalent where it really isn't.", "The ground state's moments on americium are the spins alone, without the orbital moments that spin–orbit coupling brings. In trivalent americium, the usual kind, the orbital moment cancels the spin, so americium may really have no moment.", "r²SCAN puts the filled 5f levels of americium too high and the empty ones too low, which can close a gap, and then makes its magnetic order unreliable.", "r²SCAN can give a metal moments that are too large, or that the real one lacks, and can choose the wrong order."], "caution": "The crystal's structure or ground state is in some doubt; see the notes after the results.", "values": {"mean_charges_e": {"K": 0.83, "Cu": 0.48, "Am": 1.66, "S": -1.14}, "charges_of_unlike_sites_e": {"S1": -1.27, "S2": -1.11, "S3": -1.2, "S4": -1.09, "S5": -1.08}, "mean_basin_volumes_Å3": {"K": 20.9, "Cu": 13.8, "Am": 19.6, "S": 27.2}}, "structure": {"cell": {"a": 13.894, "b": 4.001, "c": 16.136, "beta": 110.41}, "sites": [["K", "4i", 0.0243, 0, 0.7734], ["Cu", "4i", 0.2492, 0, 0.2281], ["Cu", "4i", 0.4339, 0, 0.5406], ["Am", "4i", 0.235, 0, 0.6045], ["Am", "4i", 0.3456, 0, 0.9498], ["S", "2a", 0, 0, 0], ["S", "4i", 0.133, 0, 0.4254], ["S", "4i", 0.3029, 0, 0.1072], ["S", "4i", 0.3417, 0, 0.779], ["S", "4i", 0.391, 0, 0.3752]], "relaxed_in": "r²SCAN", "starting_structure": "a guess, made by putting other elements into another crystal's structure, with its cell estimated from like compounds, by learned potentials and a fit to DFT's volumes"}, "ground_state": {"method": "r²SCAN", "program": "our DFT code", "energy_above_hull_meV_per_atom": 8, "magnetic_order": "ferromagnetic"}, "notes_on_the_results": {"notes": ["The remaining notes are on the crystal's structure and ground state.", "Spin–orbit coupling takes the ground state's density of states at the Fermi level from 0.46 to 0.69 per eV per atom. So large a change may come from a sharp peak, and is then unreliable."]}, "run_times": {"this_property": ["Our DFT code, r²SCAN single point with Bader charges (19 atoms, 216 k-points, spin-polarised): 2.1 min on 16 vCPUs (Intel Xeon)."]}}